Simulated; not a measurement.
{"formula": "MnVF5", "space_group": "C2/c", "property": "lattice thermal conductivity", "of": {"temperature_K": 300}, "method": {"name": "the phonons' Boltzmann equation with three-phonon, four-phonon and isotope scattering but none by spins, and wave-like tunnelling between branches, on forces from r²SCAN+U", "program": "The DFT code, phono3py 4.13 and FourPhonon 1.3, with our own scripts for the force constants", "known_error": "In our tests near 300 K, some in PBEsol, crystals that were too anharmonic for this method or had imaginary modes came out at 0.3 to 4 times the measured value."}, "notes": ["The crystal is taken as perfectly ordered, and any mixing of its elements on one kind of site, as in a solid solution, would usually lower the conductivity, and greatly if their masses differ widely.", "The forces are those of the ferromagnetic state that was calculated, at 0 K. Heat that the spins carry is left out, and so is their scattering of phonons. That scattering would lower the lattice's part, above all where the spins are disordered. In our test at 300 K, MnF₂, MnO and MnTe, and NiO and Fe₂O₃ with a U, came out at 0.7 to 1.4 times their measured conductivities, but Cr₂O₃ at 3.4 times.", "An element's sites are numbered in the order in which the structure lists them.", "Wavevectors q are in the reciprocal axes of the conventional cell.", "The remaining notes are on the crystal's structure and ground state.", "In our tests on five chlorides and bromides, the gap in r²SCAN with a U was up to 1.5 eV too narrow. We have tested no fluoride, whose gap may be several eV too narrow.", "r²SCAN+U can choose the wrong magnetic order, or give one to a crystal that really has none."], "caution": "Some of these results are doubtful; see the notes after them.", "structure": {"cell": {"a": 8.726, "b": 6.284, "c": 7.536, "beta": 115.94}, "sites": [["Mn", "4e", 0, 0.4613, 0.25], ["V", "4a", 0, 0, 0], ["F", "4e", 0, 0.1075, 0.25], ["F", "8f", 0.0199, 0.2995, 0.9612], ["F", "8f", 0.2404, 0.0318, 0.6297]], "relaxed_in": "r²SCAN+U (U = 1.7 eV on Mn and 1 eV on V)", "starting_structure": "a calculated one from the Alexandria database"}, "values": {"conductivity_W_per_m_K": null}, "ground_state": {"method": "r²SCAN+U", "program": "dft", "energy_above_hull_meV_per_atom": 6, "magnetic_order": "ferromagnetic"}, "notes_on_the_results": {"notes": ["The conductivity isn't settled, since at 300 K the calculated widths of its phonons are on average 8.9% of their frequencies, and we trust this perturbation theory only up to 8%. Without four-phonon scattering, whose calculated rates are unsure once they are so high, the mean width would be 5.9%. The fitted force constants give no imaginary phonon.", "The solution itself came to 1.89 W/(m K), as a mean over directions. That and the figures below may be far off, and count as no values. In our tests, crystals that were too anharmonic mostly came out at 0.4 to 0.9 times their measured conductivities, but CuI at 4 times. The force constants were fitted to the forces in 100 randomly displaced supercells, with Born charges found by perturbation theory with PBEsol+U, on the crystal as relaxed in that, with a U of 3.9 eV on Mn and 2.4 eV on V.", "By direction, the solution came to 2.50 W/(m K) along a, 1.40 along b and 1.60 along c, and its principal values are 1.40, 1.60 and 2.67. The lowest lies along b.", "The heat capacity is 2.63 MJ/(m³ K). In displacements as large as classical thermal motion's, the cubic forces are 19% of the harmonic ones. The strongest bonds set that figure, which says little of a loosely held atom. Over all the modes, most of which carry little heat, the phonons' widths are on average 8.9% of their frequencies, and would be 5.9% without four-phonon scattering. Four-phonon collisions make 29% of the scattering of those that carry the heat.", "Half of the heat is carried by phonons below 97 cm⁻¹, and nine tenths below 391, in a spectrum that reaches 689. Half is carried by free paths of over 1.3 nm, in modes that hold 5.0% of the heat capacity. Half is carried by phonons that are faster than 3.0 km/s, and half by those that live longer than 0.51 ps. These medians follow whichever modes still carry the heat, so more scattering can raise them.", "By frequency, in steps of 100 cm⁻¹ from zero, the shares of the heat are 52, 15, 11, 13, 4 and 4%, with 2% above 600. By branch, counted from the lowest at each wavevector, the first 6 carry 11, 23, 7, 4, 5 and 3%, and the other 36 together 47%.", "These are the 8 modes with the largest shares of the heat on this mesh of 630 wavevectors, each with its number of equivalent wavevectors, its frequency, speed and lifetime, and their joint share: branch 2 at q = (0, 0, 1/7), ×2, 28 cm⁻¹, 6.8 km/s, 8.9 ps, 4.7%; branch 2 at q = (0, 1/9, 1/7), ×4, 31 cm⁻¹, 5.6 km/s, 6.3 ps, 3.6%; branch 2 at q = (1/5, 1/9, 0), ×4, 42 cm⁻¹, 5.8 km/s, 3.8 ps, 2.5%; branch 2 at q = (1/5, 0, 0), ×2, 18 cm⁻¹, 2.1 km/s, 32 ps, 1.7%; branch 3 at q = (0, 1/9, 0), ×2, 39 cm⁻¹, 6.3 km/s, 3.8 ps, 1.4%; branch 2 at q = (1/5, 0, −1/7), ×2, 39 cm⁻¹, 4.7 km/s, 4.6 ps, 1.3%; branch 1 at q = (1/5, 1/9, −2/7), ×4, 36 cm⁻¹, 4.6 km/s, 3.6 ps, 1.2%; branch 1 at q = (1/5, 1/9, −1/7), ×4, 31 cm⁻¹, 3.1 km/s, 5.6 ps, 1.1%. The modes nearest Γ also stand for the longer waves that the mesh misses, so their shares, and those of the lowest frequencies, depend on the mesh. The four-phonon rates are sampled at random, so the lifetime and share of a mode that is scattered mostly that way can be far off.", "It would be 33% higher without four-phonon scattering, the same with one isotope of each element, and 1% lower by relaxation times, which treat every collision as resisting the flow. Tunnelling between modes gives 39% of it, or 0.73 W/(m K), which is left out of the shares of the heat above. Our own correction for the longest sound waves, which phono3py's mesh samples poorly, gives 5% of the conductivity. In grains of 100 nm, whose walls scatter every phonon, it is 1.80 W/(m K), or 95% as much. That includes 0.73 W/(m K) of tunnelling, which was calculated again with the walls' scattering added to the modes' widths. Of the heat in those grains, tunnelling aside, half is carried below 106 cm⁻¹ and nine tenths below 408, and the lowest three branches carry 36%. With tunnelling, the conductivity within such a grain is 2.35 W/(m K) along a, 1.34 along b and 1.56 along c. Tunnelling isn't calculated again for the mean values without four-phonon scattering and with one isotope of each element, but is held at 0.73 W/(m K).", "By the fitted force constants, the lowest optical mode at Γ is 44 cm⁻¹, with 99% of its kinetic energy on F (53% on F3 and 43% on F2); and the lowest mode of the waves that double the cell, at q = (1/2, 1/2, 0), is 32 cm⁻¹, with 99% of its kinetic energy on F (56% on F3 and 22% on F1). Under 40 cm⁻¹ the fit can be off by tens of cm⁻¹, and can hide a weak instability. A mode can be low because its atoms are heavy, so these shares needn't show which atom is held most loosely.", "At 300 K its phonons are strongly damped. Heat then also shifts their frequencies, which is left out, and can change the value by a third or more.", "A separate calculation of its harmonic spectrum, by frozen waves, found no imaginary mode at its own wavevectors."]}, "run_times": {"this_property": ["Drawing of randomly displaced supercells: 2 s on 4 vCPUs (AMD EPYC).", "r²SCAN+U single point, 104 runs (spin-polarised): from 24 s (42 atoms, 9 k-points) to 2.1 min (70 atoms, 18 k-points) on 16 vCPUs, summing to 1.7 h.", "PBEsol+U single point, 4 runs (14 atoms, spin-polarised): from 9 s (32 k-points, light settings) to 14 s (63 k-points) on 4 vCPUs (AMD EPYC), summing to 47 s.", "PBEsol+U single point (14 atoms, 245 k-points, spin-polarised): 12 s on 16 vCPUs (AMD EPYC).", "PBEsol+U search for the lowest filling of the orbitals, 2 runs (14 atoms, 16 k-points, spin-polarised, light settings): 6 s to 2.0 min each on 4 vCPUs (AMD EPYC).", "PBEsol+U relaxation (14 atoms, 63 k-points, spin-polarised, 5 steps): 12 s on 16 vCPUs (AMD EPYC).", "PBEsol+U single point with band energies, 3 runs (14 atoms, 245 k-points, spin-polarised): from 15 s (bands at 34 k-points) to 17 s (bands at 122 k-points) on 16 vCPUs (AMD EPYC), summing to 48 s.", "PBEsol+U DFPT permittivity and Born charges with their ground state (14 atoms, 75 k-points, further k-points of its own for the field's response, spin-polarised): 87 s on 16 vCPUs (Intel Xeon).", "phono3py and FourPhonon, phonon Boltzmann transport with three-phonon scattering and randomly sampled four-phonon processes, after a fit of force constants to given forces (14 atoms, 630 three-phonon q-points): 6.6 min on 16 vCPUs (AMD EPYC).", "Together these used 31 vCPU-hours."]}}